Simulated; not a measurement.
{"step": "ScBr2* → ScBr* + Br*", "face": "ScSi(010)", "about": "Part of a network of reactions for the thermal atomic layer deposition of ScSi on itself. The slab was cut from the crystal at rev-vdW-DF2's lattice (a = 3.975, b = 9.870, c = 3.658 Å), and is 7.6 Å thick, with its lowest 50% of atoms held and Sc and Si outermost. In rev-vdW-DF2 it had the lowest surface energy of 26 endings of 9 low-index faces that aren't polar, each in its smallest cell, at chemical potentials midway between those of the film's equilibria with its two neighbouring solids. In rev-vdW-DF2's tests of this slab with Cl, CO and an adatom, a finer k-mesh than the energies' moved an energy of adsorption by up to 0.01 eV (0.6%), a wider cell (where the site was the same) by 0.007 eV (0.3%), and more held layers by 0.02 eV (1.1%), where the percentages are of those energies' mean size. Its low work function can bring the program's warning of density in the vacuum, but 7.5 Å more vacuum moved the energies of HN(CH₃)₂, CH₃ and Br by at most 0.001 eV (0.1% of their binding).", "method": "Plane-wave PAW DFT in our DFT code. rev-vdW-DF2 made the structures and vibrations, from starts that learned potentials proposed, and r²SCAN+rVV10, optB88-vdW and RPBE are single points on those structures. optB88-vdW is close kin to rev-vdW-DF2, so their agreement shows little, and RPBE has no dispersion, so it binds large fragments too weakly. A star marks what is adsorbed. Each fragment is alone in its cell on a clean face, where a film that grows is crowded and rough. Energies are electronic, with no zero-point energy unless they say so. The slab is Sc32Si32, with its lowest 32 atoms held, in a cell of 1.16 nm² by 22.5 Å, with a dipole correction. Its k-mesh is 2×2 shifted for structures and 3×3 for energies, which are extrapolated from a Gaussian smearing of 0.2 eV. Each energy had a search for lower electronic states. rev-vdW-DF2's also tested for a magnet, and the other methods have spin only where it found one. Wavenumbers are with the slab held still, so by the reduced mass the stretch of a bond to one of its atoms is too low, by up to about half where that atom is much the lighter. Reactants and products are each at their lowest found, and apart, from runs that aren't among those timed here. Atoms count as bonded within 1.22 times the sum of their covalent radii plus 0.1 Å, and hollows of different stacking aren't told apart.", "search": "The learned potential PET-MAD began 18 scans and 40 guesses with the bonds half made, and refined the lowest, which it also tried at 24 other places. Another learned potential climbed from 32 copies of the lowest tops. DFT tried 2 of the lowest paths, and a lower one may exist. Moves between sites and conformers are taken to be faster than the step. One calculator jumped between all these structures, which is the likely cause of any warning on its trajectory's energy.", "known_errors": ["Against 15 barriers of small molecules on Ru, Rh, Ir and NiAl, derived from measurements (three are those of functionals that match molecular beams, one of them RPBE), the mean absolute error was 0.41 eV (46% of the mean size) in rev-vdW-DF2, 0.50 (55%) in r²SCAN+rVV10, 0.35 (39%) in optB88-vdW and 0.16 (18%) in RPBE. On average rev-vdW-DF2 put the 7 from the gas 0.56 eV (77%) too low, the 5 splittings on the surface 0.29 eV (31%) too low and the 3 recombinations 0.28 eV (22%) too high. In rev-vdW-DF2, 29 differences between them of over 0.2 eV (0.87 on average) were 58% off, and 86% had the right sign. So rev-vdW-DF2 missed our pass mark (0.2 eV and 25%, with differences under 50% off and 85% right in sign). RPBE met it. Trends between faces are barely tested. No measured case had a halogen, a precursor or a large ligand, or was on Mo or a silicide.", "In all 26 whole reactions that were checked against tabulated enthalpies (of metal halides, carbonyls and RuO₄), all four methods put the way from the gaseous precursor to the film too far uphill, by a mean 1.6 to 1.9 eV a molecule (47% to 57% of the mean size). Their spread doesn't show this error, and how it's shared among the steps is unknown.", "A random 162 steps were searched again on PET-MAD alone, about three times as hard and from another seed. In rev-vdW-DF2 its top was over 0.1 eV lower (about 14% of a typical barrier) in 24, and that much higher in 11. Only 10 of the lower ones were converged saddles that lead to the products, and those were at most 0.5 eV lower.", "As a test of the program alone, VASP made r²SCAN+rVV10 single points on the same structures for 1099 steps of smaller fragments without spin. Its barriers differed from our DFT code's by a mean 0.004 eV (0.6% of their mean size), and by at most 0.03."], "outcome": "The top is a saddle that was converged on DFT's forces, with a negative curvature along its mode. DFT relaxations from its two sides gave the structures before and after it. Those could stop at 0.05 eV/Å, so either may be a shelf and no true minimum.", "top_above_the_reactants_eV": {"rev-vdW-DF2": 1.13, "r²SCAN+rVV10": 1.23, "optB88-vdW": 1.13, "RPBE": 1.15, "range": "0.10 eV, 9% of their mean size (0.10 eV without RPBE)"}, "reaction_energy_eV": {"rev-vdW-DF2": 0.72, "r²SCAN+rVV10": 0.77, "optB88-vdW": 0.72, "RPBE": 0.68, "range": "0.09 eV, 12% of their mean size (0.05 eV without RPBE)", "signs": "agree"}, "rates": {"about": "By transition-state theory, at kT/h over the highest in free energy of the top and the two sides, with no tunnelling, diffusion or count of equivalent paths. Where two fragments meet, a constant is per site, and is to be multiplied by both coverages. The adsorbate's atoms vibrate harmonically on a rigid slab, with imaginary modes and those under 50 cm⁻¹ raised to that, which understates the entropy of what is loosely bound.", "°C": [200, 300, 400], "forward": {"rev-vdW-DF2_zero_point_change_to_the_top_eV": -0.01, "rev-vdW-DF2_prefactor_over_the_top_at_300_°C_per_s": "3.1e+12", "log10_rate_constant_per_s": {"rev-vdW-DF2": [0.5, 2.6, 4.1], "r²SCAN+rVV10": [-0.5, 1.7, 3.4], "optB88-vdW": [0.5, 2.6, 4.1], "RPBE": [0.3, 2.5, 4.0], "range": [1.0, 0.9, 0.7], "range_without_RPBE": [1.0, 0.9, 0.7]}}, "backward": {"rev-vdW-DF2_zero_point_change_to_the_top_eV": 0.0, "rev-vdW-DF2_prefactor_over_the_top_at_300_°C_per_s": "2.2e+12", "log10_rate_constant_per_s": {"rev-vdW-DF2": [8.0, 8.7, 9.3], "r²SCAN+rVV10": [7.4, 8.3, 8.9], "optB88-vdW": [8.0, 8.8, 9.3], "RPBE": [7.4, 8.3, 8.9], "range": [0.6, 0.5, 0.4], "range_without_RPBE": [0.6, 0.5, 0.4]}}}, "in_rev-vdW-DF2": {"apart": {"ScBr2*": "Sc to 4 Sc and 1 Si; Br to 1 Sc (×2)", "ScBr*": "Sc to 4 Sc and 1 Si; Br to 1 Sc", "Br*": "Br to 2 Sc"}, "along_the_path": {"before": {"eV_against_the_top_on_the_structures_mesh": -1.11, "parting_Sc1–Br3_Å": 2.6, "bonded": "Sc to 4 Sc and 1 Si; Br to 1 Sc (×2)"}, "top": {"eV_against_the_top_on_the_structures_mesh": 0.0, "parting_Sc1–Br3_Å": 4.26, "bonded": "Sc to 4 Sc and 1 Si; Br to 1 Sc; Br to 2 Sc"}, "after": {"eV_against_the_top_on_the_structures_mesh": 0.0, "parting_Sc1–Br3_Å": 4.54, "bonded": "Sc to 4 Sc and 1 Si; Br to 1 Sc; Br to 2 Sc"}}, "at_the_top": {"bonds_to_the_slab_Å": {"Sc1–Si(s)": [2.59], "Sc1–Sc(s)": [3.36, 3.36, 3.4, 3.42], "Br2–Sc(s)": [2.73], "Br3–Sc(s)": [2.82, 2.93]}, "own_bonds_Å": {"Sc1–Br2": 2.58}, "bader_charge_e": -0.66, "bader_charges_e": {"Sc1": 0.85, "Br2": -0.73, "Br3": -0.77}, "work_function_eV": {"clean": 2.93, "with_it": 3.53}, "d_band_centre_of_the_bonded_atoms_when_clean_eV": 1.38, "moment_of_the_cell_μB": 1.85, "largest_move_of_a_slab_atom_Å": 0.23, "wavenumbers_cm-1": "23i 34 53 54 58 103 113 195 240", "structure_Å": "Sc1 0.00 0.00 2.14; Br2 0.21 -2.48 2.83; Br3 -1.55 3.96 2.36; Si(s) 0.03 0.03 -0.45; Sc(s) 0.29 -2.66 0.11; Sc(s) -0.27 2.75 0.16; Sc(s) -2.63 -0.01 0.05; Sc(s) 2.71 0.02 0.06; Sc(s) -2.99 5.30 0.18"}}, "run_times": ["a search for a fragment's poses with the learned potential PET-MAD (67 atoms): 253 s on 16 vCPUs (Intel Xeon).", "a search for a step's saddles with the learned potential PET-MAD (67 atoms): 465 s on 16 vCPUs (AMD EPYC).", "rev-vdW-DF2 search for a saddle and its ends in our DFT code, with the learned potential PET-MAD choosing the steps (67 atoms): 728 s on 16 vCPUs (AMD EPYC).", "rev-vdW-DF2 relaxation of a slab in our DFT code (64 atoms): 66 s on 16 vCPUs (Intel Xeon).", "rev-vdW-DF2 single point on a slab in our DFT code, with a search for lower electronic states, 3 runs (64 to 67 atoms): 38 to 219 s each on 16 vCPUs (AMD EPYC, Intel Xeon).", "r²SCAN+rVV10 single point on a slab in our DFT code, with a search for lower electronic states, 2 runs (64 to 67 atoms): 189 to 267 s each on 16 vCPUs (AMD EPYC, Intel Xeon).", "optB88-vdW single point on a slab in our DFT code, with a search for lower electronic states, 2 runs (64 to 67 atoms): 47 to 194 s each on 16 vCPUs (AMD EPYC).", "RPBE single point on a slab in our DFT code, with a search for lower electronic states, 2 runs (64 to 67 atoms): 60 to 105 s each on 16 vCPUs (AMD EPYC, Intel Xeon).", "searches for saddles and their ends with a learned potential, and not DFT (67 atoms): 15 s on one shared H100.", "rev-vdW-DF2 force constants of an adsorbate by finite differences in our DFT code (67 atoms): 359 s on 16 vCPUs (Intel Xeon)."]}